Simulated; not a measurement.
{"formula": "Mg3Ir2Ga9", "space_group": "Immm", "property": "orbital make-up of the electronic states", "method": {"name": "r²SCAN, with Löwdin's projections of the states", "program": "our DFT code", "known_error": "In our tests on 61 crystals, our DFT code and VASP agreed within 0.05 eV on a centre and 1 point on a share nine times in ten, but another choice of orbitals often changes a share by 10 to 60% of itself, and typically moves a centre by 0.1 eV, or by 0.3 for an early metal's d and 0.7 for a metal's p."}, "notes": ["Our DFT code projects the states on free atoms' orbitals, made orthogonal by Löwdin's method, and our own script averages over energy, so counts and shares are approximate.", "A shell's centre is the mean energy of the middle 80% of its filled states, over all its element's atoms, and its marks are the means around their 10% and 90% points. Its count includes its share of the bonds, so a formally empty shell has one too.", "Energies are from the Fermi level, and states are counted down to −12 eV, or −17 for Ga 4s and Ga 4p. A shell may have gaps between its marks, so its centre is a mean and needn't be a level. Weight in a distant band can pull a mark far out, and the centre too.", "Densities of states are of both spins, and are converged to about 5%, except beside narrow peaks and in dips. Those at the Fermi level are averaged over about 0.1 eV, so beside a steep edge they take in its tail.", "The rest of the states lies in shells that aren't named, such as most elements' outer s, or in no orbital, as between the atoms. Most metals' empty p shells aren't projected on, so their neighbours' counts and shares take in part of that weight.", "These states are calculated without spin–orbit coupling, which would split Ir 5d."], "values": {"filled_shells": {"Ir 5d": {"electrons_per_atom": 8.2, "centre_eV": -3.09, "lower_mark_eV": -5.4, "upper_mark_eV": -1.2}, "Ga 4s": {"electrons_per_atom": 1.1, "centre_eV": -7.04, "lower_mark_eV": -10.6, "upper_mark_eV": -2.0}, "Ga 4p": {"electrons_per_atom": 2.4, "centre_eV": -4.07, "lower_mark_eV": -8.8, "upper_mark_eV": -0.9}}, "states_at_the_fermi_level_per_eV_per_atom": 0.23, "mean_states_per_eV_per_atom_in_ranges_from_the_fermi_level": {"−1.5 to 0 eV": 0.38, "−0.3 to 0 eV": 0.25, "0 to 0.3 eV": 0.24, "0 to 1.5 eV": 0.27}, "shares_at_the_fermi_level_percent": {"Ga 4p": 58, "Ir 5d": 23, "Ga 4s": 10, "the rest": 8}, "states_at_the_fermi_level_per_eV_per_atom_of_its_element": {"Ir 5d": 0.38, "Ga 4s": 0.038, "Ga 4p": 0.21}}, "structure": {"cell": {"a": 4.115, "b": 9.736, "c": 11.634}, "sites": [["Mg", "2a", 0, 0, 0], ["Mg", "4i", 0, 0, 0.2958], ["Ir", "4h", 0, 0.159, 0.5], ["Ga", "2d", 0.5, 0, 0.5], ["Ga", "8l", 0, 0.2881, 0.1404], ["Ga", "8l", 0, 0.3691, 0.357]], "relaxed_in": "r²SCAN", "starting_structure": "a calculated one from the Alexandria database"}, "ground_state": {"method": "r²SCAN", "program": "our DFT code", "energy_above_hull_meV_per_atom": 75, "magnetic_order": "none"}, "notes_on_the_results": {"notes": ["Within 1.5 eV of the Fermi level the density of states, per eV and atom and averaged over about 0.1 eV, is highest (0.55) at −1.45 eV. Within 1.5 eV of the Fermi level it is lowest (0.23) at +0.45 eV."]}, "run_times": {"this_property": ["Our DFT code, r²SCAN single point with density of states (14 atoms, 9×9×9 k-mesh, 17×17×17 k-mesh for the density of states): 86 s on 16 vCPUs (AMD EPYC)."]}}